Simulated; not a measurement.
{"formula": "Ba2InNbO6", "space_group": "Fm-3m", "property": "point defect", "of": {"defect": "O vacancy"}, "method": {"name": "r²SCAN supercell at one k-point, searched from several starting structures in PBEsol, relaxed in VASP, given its energies by single points in our DFT code, corrected for its size, and set against HSE06's band edges", "program": "VASP 6.6.1 for the supercells' structures, with our DFT code for their energies, our DFT code for the band edges and the permittivity, and pydefect 0.10.1 for the correction", "known_error": "Seven anion vacancies' levels were 0.6 eV from measured ones on average; formation energies were 0.5 eV off for Schottky and Frenkel pairs, nearly all in halides, and a like calculation of neutral oxygen vacancies was 0.8 eV off. All those tests but the oxygen vacancies' had VASP's energies for the supercells, and not our DFT code's. The cells weren't relaxed again in our DFT code, which would usually change the energies only slightly. A capture's relaxation and emission peak are more sensitive to that."}, "notes": ["The remaining notes are on the crystal's structure and ground state.", "In a wide-gap oxide of Ti, V, Nb, Ta, Mo or W, the gap in r²SCAN is typically 0 to 15% below the measured edge of absorption, by our tests."], "caution": "Some of these results are doubtful; see the notes after them.", "values": {"host_band_gap_eV": 5.12, "stable_charges": [2, 0, -1, -2], "further_charges_may_be_stable": true, "transition_levels": [{"charges": "+2/0", "above_valence_band_eV": 3.09, "below_conduction_band_eV": 2.03}, {"charges": "0/-1", "above_valence_band_eV": 4.62, "below_conduction_band_eV": 0.5}, {"charges": "-1/-2", "above_valence_band_eV": 4.85, "below_conduction_band_eV": 0.27}], "formation_energy_with_fermi_level_at_valence_band_top_eV": {"+2": -4.65, "+1": -1.55, "0": 1.53, "-1": 6.15, "-2": 11.0}, "formation_energy_with_fermi_level_in_mid_gap_eV": 0.47, "growth_for_these_energies": {"favours_the_defect": "most", "chemical_potentials_from_elements_at_0_K_eV": {"O": -3.58}, "in_equilibrium_with": ["solid Ba₅Nb₄O₁₅ from the Materials Project", "solid BaIn₄ from the Materials Project", "solid Ba₄Nb₂O₉ from the Materials Project"]}, "opposite_growth": {"chemical_potentials_from_elements_at_0_K_eV": {"O": -1.1}, "in_equilibrium_with": ["O₂ gas at 1000 K and 1 bar"], "adds_to_formation_energy_eV": 2.48}, "unpaired_electrons": {"+2": 0, "0": 0, "-1": 1, "-2": 2}, "capture_of_a_carrier": {"charge_before": 0, "captures": "hole", "zero_phonon_line_eV": 3.08, "relaxation_energy_eV": 1.28, "mean_phonon_energy_meV": 45, "huang_rhys_factor": 28.1, "classical_barrier_to_nonradiative_capture_eV": 0.64, "emission_peak_if_radiative_eV": 1.8, "emission_width_at_300_K_eV": 0.68}}, "structure": {"cell": {"a": 8.307}, "sites": [["Ba", "8c", 0.25, 0.25, 0.25], ["In", "4a", 0, 0, 0], ["Nb", "4b", 0.5, 0.5, 0.5], ["O", "24e", 0.2603, 0, 0]], "relaxed_in": "r²SCAN", "starting_structure": "a calculated one from the Materials Project"}, "ground_state": {"method": "r²SCAN", "program": "our DFT code", "energy_above_hull_meV_per_atom": 0, "magnetic_order": "none"}, "notes_on_the_results": {"notes": ["Charges from +2 to −4 were calculated, in a supercell of 60 atoms whose images lie 10.2 Å apart. There, at one mean-value k-point, away from Γ, VASP relaxed 22 defect structures with PBEsol, and then, with r²SCAN, the best at each charge that the defect held. A relaxation stops, often at its first step in the second functional, once it is predicted to gain under 4 meV more in the first or 8 meV in the second, and that gain is counted. One that runs out of steps may have up to 50 meV left. The size correction (after Kumagai and Oba) uses a static permittivity of 29.", "Aligned by the mean electrostatic potential, HSE06's valence-band top lies 0.76 eV below r²SCAN's, and its conduction-band bottom 0.37 eV above r²SCAN's, whose gap is 4.00 eV with the supercell's settings. Unless it is said below, a deep level stays put while those edges move, so its depth changes by that edge's shift.", "The formation energies and levels are from single points in our DFT code with r²SCAN, at the same k-point, on the structures that VASP relaxed: the perfect cell's and the defect's at charges of +2, +1, 0, −1, −2 and −4. The elements' energies are our DFT code's too, as the chemical potentials are. The structures, the spins, the orbitals that decide which states count and the relaxation that follows a capture are VASP's. So are r²SCAN's own gap and band edges above, and the energy by which the perfect crystal traps a carrier, which therefore compares only roughly with the energies here.", "The level (+2/0) takes more than one electron at once, but there the charge +1 lies 0.01 eV higher, so near that a negative U isn't shown.", "At a charge of +2, its nearest Nb (at first 1.99 Å away) moves about 0.2 Å outwards, and its nearest In (at first 2.16 Å away) moves about 0.1 Å outwards. At a charge of 0, its nearest Nb (at first 1.99 Å away) moves about 0.05 Å outwards, and its nearest In (at first 2.16 Å away) moves about 0.55 Å inwards. At a charge of −1, with one unpaired electron and 79% of the atoms' spin on one Nb, its nearest Nb (at first 1.99 Å away) moves about 0.05 Å inwards, and its nearest In (at first 2.16 Å away) moves about 0.6 Å inwards. At a charge of −2, with two unpaired electrons and 82% of the atoms' spin on one Nb, its nearest Nb (at first 1.99 Å away) moves about 0.2 Å inwards, and its nearest In (at first 2.16 Å away) moves about 0.65 Å inwards.", "At a charge of 0 the defect can capture a hole from the valence-band top, which frees 3.08 eV. The atoms then move, and give 1.28 eV to phonons, so the emission peaks at 1.80 eV. Of that relaxation, 0.37 eV is the correction for the cell's size, mostly for the ions' polarisation beyond it. The motion and its forces are only those within the cell. By the forces that set off that motion, the phonons' mean energy is 45 meV, and so the Huang–Rhys factor is 28. That makes the band 0.57 eV wide at half its height in the cold, and 0.68 eV at 300 K. The two states' parabolas cross 0.64 eV up, which is the classical barrier to capture without light. Any error in HSE06's gap passes into these energies. This capture is at the level (+1/0), 3.08 eV above the valence-band top and 2.04 eV below the conduction-band bottom. That isn't among the levels above, since the state at a charge of +1 misses being stable by 0.01 eV where it comes nearest. In that state, with one unpaired electron and 30% of the atoms' spin on one In, its nearest Nb (at first 1.99 Å away) moves about 0.1 Å outwards, and its nearest In (at first 2.16 Å away) moves about 0.1 Å inwards. Stiff modes rule the phonons' mean energy, so the Huang–Rhys factor is a lower bound. The hole is taken from its band's edge, though by this method it first traps itself in this crystal, by 0.41 eV, which would lower the zero-phonon line by as much. In our tests in GaN, this method's emission peaks were 0.15 to 0.9 eV too low.", "That near the conduction-band bottom, and at so high a charge, (−1/−2) may not lie in the gap at all, given the error of the correction for the cell's size.", "These numbers aren't settled, and are only for information. With the Fermi level at the valence-band top, the formation energy came out at 21.91 eV at a charge of −4.", "O₂ is taken as no richer than at 1000 K and 1 bar, and all else is at 0 K. With the Fermi level less than 2.33 eV above the valence-band top its energy is below zero, so it would form until it had pushed the Fermi level back.", "The level (−1/−2) lies inside r²SCAN's own conduction band, and would leave the gap if it moved with that edge to HSE06's. By this method, the last electron at a charge of −1 and −2 is bound hardly more deeply, if at all, than one that traps itself in the perfect crystal, which gains 0.55 eV with its self-interaction avoided. So it may belong or pass to the host, and those charges may not be stable. The charge −1 is stable by only 0.12 eV, which is within this method's error, so it may not be stable at all. Each charge's spin was chosen at a k-point that splits degenerate levels, and in PBEsol unless another came close there, so a higher one may be the true one. In such a compound of Nb, HSE06's gap may be too wide as well as too narrow, and the levels' depths err with it. The edges' error also passes into the formation energies of charged states, and of those with a shallow or localised carrier."]}, "run_times": {"this_property": ["Our DFT code, r²SCAN single point, 8 runs: from 7 s (10 atoms, 4×4×4 k-mesh) to 60 s (59 atoms, 1 k-point, spin-polarised, charged cell) on 4 vCPUs, summing to 4.4 min.", "Our DFT code, HSE06 single point (10 atoms, 4×4×4 k-mesh): 28 s on 16 vCPUs (AMD EPYC).", "Our DFT code, r²SCAN single point with band energies (10 atoms, 5×5×5 k-mesh, bands at 4 k-points): 13 s on 4 vCPUs (AMD EPYC).", "Our DFT code, r²SCAN DFPT Γ-point phonons, permittivity and Born charges with their ground state (10 atoms, 4×4×4 k-mesh, further k-points of its own for the field's response): 39 s on 4 vCPUs (AMD EPYC).", "pydefect, finite-size charge corrections, 28 runs: 2 to 3 s each on 4 vCPUs, summing to 73 s.", "Its runs, timed or not, include those on the perfect crystal, and any on an element, but not those behind its hull of competing phases."]}}